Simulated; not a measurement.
{"formula": "BaCa4Se5", "space_group": "C2/m", "property": "effective masses", "method": {"name": "r²SCAN+rVV10 without spin–orbit coupling or phonons, as the bare bands' conductivity masses, averaged over each edge's carriers at 300 K", "program": "The DFT code and BoltzTraP2 26.3.1", "known_error": "In our tests against HSE06 with spin–orbit coupling, r²SCAN's mean masses were 8% off for the electrons of 12 semiconductors and 13% off for the holes of nine, which were mostly too light."}, "notes": ["A carrier's mass is the harmonic mean over directions.", "The distance to the next band is the least at one k-point, among the states within 0.1 eV of the edge.", "Coordinates of k are in the reciprocal axes of the conventional cell.", "The remaining notes are on the crystal's structure and ground state.", "The gap in r²SCAN+rVV10 is typically 20 to 30% too narrow, by our tests."], "values": {"electron_mass_mₑ": 0.41, "electron_masses_by_direction_mₑ": {"along b": 0.36, "at 2° from [10−1]": 0.37, "at 21° from [101]": 0.56}, "electron_density_of_states_mass_mₑ": 0.74, "effective_density_of_conduction_states_at_300_K_per_cm3": 1.6e+19, "conduction_bottom_at": "zone-boundary point k = (1, 0, 0)", "distance_to_the_next_conduction_band_eV": 1.11, "hole_mass_mₑ": 0.8, "hole_masses_by_direction_mₑ": {"at 22° from [101]": 0.75, "at 3° from [10−1]": 0.83, "along b": 0.84}, "hole_density_of_states_mass_mₑ": 1.2, "effective_density_of_valence_states_at_300_K_per_cm3": 3.5e+19, "valence_top_at": "Γ", "distance_to_the_next_valence_band_eV": 0.0}, "structure": {"cell": {"a": 14.204, "b": 4.271, "c": 10.528, "beta": 119.5}, "sites": [["Ba", "2a", 0, 0, 0], ["Ca", "4i", 0.2003, 0, 0.7922], ["Ca", "4i", 0.4026, 0, 0.5984], ["Se", "2c", 0, 0, 0.5], ["Se", "4i", 0.2058, 0, 0.3143], ["Se", "4i", 0.3904, 0, 0.1106]], "relaxed_in": "r²SCAN+rVV10", "starting_structure": "a calculated one from the Alexandria database"}, "ground_state": {"method": "r²SCAN+rVV10", "program": "dft", "energy_above_hull_meV_per_atom": 38, "magnetic_order": "none"}, "run_times": {"this_property": ["r²SCAN+rVV10 single point with band energies, 5 runs (10 atoms, 36 k-points): from 14 s (bands at 58 k-points) to 20 s (bands at 263 k-points) on 16 vCPUs (AMD EPYC), summing to 79 s.", "r²SCAN+rVV10 single point with band energies (10 atoms, 36 k-points, bands at 41 k-points): 17 s on 4 vCPUs (AMD EPYC).", "BoltzTraP2, band interpolation and Boltzmann transport (10 atoms, 5 bands, 613 irreducible k-points): 32 s on 4 vCPUs (AMD EPYC).", "Together these used 24 vCPU-minutes."]}}